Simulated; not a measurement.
{"formula": "NaSn2(PO4)3", "space_group": "R-3c", "property": "point defect", "of": {"defect": "interstitial H"}, "method": {"name": "HSE06 supercell at one k-point, with the atoms held where r²SCAN left them after a search in PBEsol, and corrected for its size", "program": "VASP 6.6.1, with our DFT code for the band gap and the permittivities, and pydefect 0.10.1 for the correction", "known_error": "Hydrogen's levels were 0.09 eV from measured ones on average in eight semiconductors, though in wide gaps it came out deep where a shallow state is also seen."}, "notes": ["Charges from +1 to −1 were calculated, in a supercell of 108 atoms whose images lie 8.9 Å apart. There, at one mean-value k-point, away from Γ, VASP relaxed twelve defect structures with PBEsol, and then, with r²SCAN, the best at each charge that the defect held. A relaxation stops, often at its first step in the second functional, once it is predicted to gain under 4 meV more in the first or 8 meV in the second, and that gain is counted. One that runs out of steps may have up to 50 meV left. The size correction (after Kumagai and Oba) uses a static permittivity of 6.2 to 6.7 by axis.", "VASP then ran HSE06 on three of the defect's structures and on the perfect cell, with the atoms held. Those are the states that were stable in r²SCAN or might become so, and the hybrid hasn't tested any other charge. The valence-band top is the perfect cell's highest level, moved by r²SCAN's step from its k-point to the true top, and the gap of 5.4 eV is HSE06's by our DFT code. These values leave out spin–orbit coupling, which hardly changes the ground state's gap.", "Only its likeliest places were calculated, so a lower one may have been missed. Only the nearest neighbours are listed, so longer bonds may be left out.", "The remaining notes are on the crystal's structure and ground state.", "The gap in r²SCAN is typically 20 to 30% too narrow, by our tests."], "caution": "Some of these results are doubtful; see the notes after them.", "structure": {"cell": {"a": 8.673, "c": 22.231}, "sites": [["Na", "6b", 0, 0, 0], ["Sn", "12c", 0, 0, 0.1452], ["P", "18e", 0.2926, 0, 0.25], ["O", "36f", 0.0182, 0.2053, 0.1929], ["O", "36f", 0.0222, 0.1887, 0.9146]], "relaxed_in": "r²SCAN", "starting_structure": "a calculated one from the Materials Project"}, "values": {"host_band_gap_eV": 5.36, "stable_charges": [1, -1], "transition_levels": [{"charges": "+1/-1", "above_valence_band_eV": 4.02, "below_conduction_band_eV": 1.35}]}, "ground_state": {"method": "r²SCAN", "program": "our DFT code", "energy_above_hull_meV_per_atom": 0, "magnetic_order": "none"}, "notes_on_the_results": {"notes": ["As the Fermi level rises through the gap, the defect's charge goes from +1 to −1. (+1/−1) lies 4.02 eV above the valence-band top and 1.35 eV below the conduction-band bottom. It takes more than one electron at once (negative U), and there the charge 0 lies 0.46 eV higher.", "Counting from the valence-band top, the study from r²SCAN's energies, in the same gap, has (+1/−1) at 3.95 eV.", "At a charge of +1, it has 2 O at 1.13 to 1.35 Å. At a charge of −1, it has 1 Sn at 1.68 Å, and 2 O atoms have moved 1.7 to 2.0 Å away from it.", "HSE06 often makes so wide a gap too narrow, by a few tenths of an eV or, in the widest, by over 2 eV, so levels may lie further from one edge or both than is given, and one just inside the true gap may be missed.", "Another form of this crystal is 1 meV per atom lower, so this one may be unstable to a distortion that this supercell can't hold."]}, "run_times": {"this_property": ["Our DFT code, r²SCAN single point (36 atoms, 25 k-points): 17 s on 4 vCPUs (Intel Xeon).", "Our DFT code, HSE06 single point (36 atoms, 16 k-points): 93 s on 16 vCPUs (Intel Xeon).", "Our DFT code, r²SCAN single point with band energies (36 atoms, 50 k-points, bands at 4 k-points): 30 s on 16 vCPUs (Intel Xeon).", "Our DFT code, r²SCAN DFPT Γ-point phonons, permittivity and Born charges with their ground state (36 atoms, 25 k-points, further k-points of its own for the field's response): 47 s on 16 vCPUs (AMD EPYC).", "pydefect, finite-size charge corrections, 15 runs: 2 to 4 s each on 4 vCPUs (AMD EPYC), summing to 36 s.", "Its runs, timed or not, include those on the perfect crystal, and the semilocal search for the defect's structures."]}}